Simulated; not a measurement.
{"formula": "Ni2CoPdTe6", "space_group": "R3", "property": "altermagnetism and spin splitting", "method": {"name": "r²SCAN", "program": "dft", "known_error": "Its classing of a given order agreed with a second analysis for all 137 antiferromagnets in our tests, so it is as sure as the calculated order and structure."}, "notes": ["The values leave out spin–orbit coupling."], "caution": "The crystal's structure or ground state is in some doubt; see the notes after the results.", "values": {"is_altermagnet": false, "largest_spin_moment_within_a_sphere_μB": 0.68}, "structure": {"cell": {"a": 6.701, "c": 17.109}, "sites": [["Ni", "3a", 0, 0, 0], ["Ni", "3a", 0, 0, 0.495], ["Co", "3a", 0, 0, 0.6925], ["Pd", "3a", 0, 0, 0.1942], ["Te", "9b", 0.0009, 0.3172, 0.0914], ["Te", "9b", 0.0267, 0.652, 0.2631]], "relaxed_in": "r²SCAN", "starting_structure": "a calculated one from the Alexandria database"}, "ground_state": {"method": "r²SCAN", "program": "dft", "energy_above_hull_meV_per_atom": 74, "magnetic_order": "antiferromagnetic"}, "notes_on_the_results": {"notes": ["In the calculated order, spins are parallel out to 6.70 Å, and opposed in all of the Co–Co pairs at 6.89 Å and in all at 9.61 Å. The real crystal's pattern can be another.", "It isn't an altermagnet, since a translation takes one spin's atoms to the other's, which makes the two spins' bands the same at every k-point. None of the orders that were searched is one.", "The remaining notes are on the crystal's structure and ground state.", "DFT often gives a metal weak moments that the real one lacks, so this one's may not be real."]}}